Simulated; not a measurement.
{"formula": "CaCo2Ga3", "space_group": "Cmcm", "property": "surface energy and work function", "of": {"face": "(1 0 0)", "terminations": ["Ga, with Co at 0.21 Å beneath it as cut", "CaGa, with Ga at 1.89 Å beneath it as cut"]}, "method": {"name": "r²SCAN on a slab", "program": "dft", "known_error": "In our r²SCAN tests on four faces of Fe and Ni, work functions were 0.25 to 1.0 eV too low, and Fe's mean surface energy matched measurement; other magnets' are untested."}, "notes": ["The slab was started in the crystal's magnetic order, and no other was tried at the face.", "The surface stress is rough: in our test on one face of a metal, it went from 0.8 to 1.9 N/m with the mesh and the thickness.", "The moments are sizes, for each element's outermost atoms, however deep those lie. Each is within a sphere whose radius is about 0.4 of its atom's shortest bond, so a change in that bond at the face changes the value by that alone.", "The cut breaks 20.0 Ca–Ga (3.15 to 3.68 Å), 10.0 Ca–Co (3.34 Å), 10.0 Co–Ga (2.48 Å) and 5.0 Ga–Ga (2.57 Å) bonds per nm², for the two new faces together.", "The slab's two sides differ, so its energy and stress are their means, and any pair of numbers is in the order of the terminations.", "The slab is bare and stoichiometric. A learned potential (PET-OMat) chose its cut and starting positions, from which r²SCAN relaxed it, with its middle held. A reconstruction may have been missed, and no other thickness was tried.", "The remaining notes are on the crystal's structure and ground state.", "r²SCAN puts the magnetic metals Cr, Fe and Co too low in energy beside many of their compounds, so one that has been made can seem unstable, most of all where that element is among its competing phases.", "r²SCAN can give a metal moments that are too large, or that the real one lacks, and can choose the wrong order."], "structure": {"cell": {"a": 9.813, "b": 8.093, "c": 4.949}, "sites": [["Ca", "4c", 0, 0.1635, 0.25], ["Co", "8e", 0.2862, 0, 0], ["Ga", "4c", 0, 0.5574, 0.25], ["Ga", "8g", 0.1922, 0.7724, 0.25]], "relaxed_in": "r²SCAN", "starting_structure": "a calculated one from the Materials Project", "slab": {"atoms": 48, "thickness_A": 19.6, "surface_cell": {"a": 4.95, "b": 8.09, "gamma": 90.0}}}, "values": {"mean_surface_energy_J_per_m2": 1.16, "work_function_eV": [4.68, 3.56], "mean_tensile_surface_stress_averaged_over_directions_N_per_m": 0.6, "outer_atoms_move_out_from_slab_middle_A": [{"Ga": -0.1}, {"Ca": -0.15, "Ga": 0.17}], "moment_within_spheres_of_topmost_atoms_μB": [{"Co": 1.46}, {"Co": 1.49}], "their_moment_within_spheres_in_the_crystal_μB": [{"Co": 1.46}, {"Co": 1.46}]}, "ground_state": {"method": "r²SCAN", "program": "dft", "energy_above_hull_meV_per_atom": 25, "magnetic_order": "antiferromagnetic"}, "notes_on_the_results": {"notes": ["Another cut of this face gives 1.2 J/m²."]}, "run_times": {"this_property": ["The learned potential PET-OMat, first guess at the structure, which DFT may not use (24 atoms): 13 s on 4 vCPUs (AMD EPYC).", "The learned potential PET-OMat, screening and relaxations of candidate slabs, 4 runs: from 10 s (at most 101 atoms) to 6.1 min (at most 96 atoms, 9 faces) on 16 vCPUs (AMD EPYC), summing to 10 min.", "r²SCAN relaxation in a fixed cell, 6 runs (spin-polarised, cell with vacuum): from 1.7 min (48 atoms, 24 k-points, 5 steps) to 5.0 min (72 atoms, 20 k-points, 7 steps) on 16 vCPUs (AMD EPYC), summing to 21 min.", "r²SCAN single point, 9 runs (spin-polarised): from 73 s (24 atoms, 539 k-points) to 6.0 min (72 atoms, 42 k-points, cell with vacuum) on 16 vCPUs (AMD EPYC), summing to 30 min.", "Together these used 16 vCPU-hours.", "These runs were for 6 cuts of its faces together."]}}